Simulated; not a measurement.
{"formula": "V2WCr2", "space_group": "Cmcm", "property": "relaxed structure and formation energy", "method": {"name": "r²SCAN", "program": "dft", "known_error": "On magnetic metals in our tests, it missed measured formation enthalpies by 0.08 eV per atom and volumes by 2% on average. Its competing phases and elements may have used any of our builds. Put on one zero, their energies agreed within 0.13 meV per atom in nine of ten, but about one magnetic run in fifty ended in another state."}, "notes": ["A learned potential took the relaxation's first steps, and DFT finished it. No distortion of lower symmetry was looked for, except any that an order of spins or orbitals brings, so the crystal may be unstable against one.", "The values with spin–orbit coupling rest on a further run, with no atom moved and the spins started along c. All the others leave it out.", "The hull is built from a list of measured and predicted phases of these elements, in the same method. Most of those were relaxed by a learned potential and then loosely by DFT, which in a few left the potential's cell as it was.", "In our tests the cohesive energies of 22 transition metals missed by 0.4 eV per atom on average, and a compound carries its elements' errors in proportion.", "The states at the Fermi level are averaged over about 0.1 eV.", "A label such as V1 counts that element's sites, in the structure's order.", "The formation energy is relative to bcc V, bcc W and antiferromagnetic bcc Cr.", "Our list of phases has no other structure of this formula, so none was compared.", "r²SCAN puts the magnetic metals Cr, Fe and Co too low in energy beside many of their compounds, so one that has been made can seem unstable, most of all where that element is among its competing phases. In our tests, the formation energies of CoSb, Co₂P, Zr₂Co, HfCo₂, FeGe, FeSi and Cr₃Si lay about 0.1 to 0.2 eV per atom above measured ones, but those of Pt's alloys with Cr or Fe (CrPt₃, FePt, FePt₃ and Fe₃Pt) lay about as far below.", "r²SCAN can give a metal moments that are too large, or that the real one lacks, and can choose the wrong order."], "values": {"formation_energy_eV_per_atom": 0.031, "energy_above_hull_meV_per_atom": 67, "cohesive_energy_eV_per_atom": 4.83, "band_gap_eV": 0.0, "states_at_fermi_level_per_eV_per_atom": 0.74, "unenhanced_sommerfeld_coefficient_mJ_per_K2_per_mol_of_atoms": 1.74, "density_g_per_cm3": 9.85, "volume_Å3_per_atom": 13.14, "magnetic_order": "ferrimagnetic", "kind_of_order_is_decided_in_this_method": true, "net_moment_μB_per_formula_unit": 0.48, "formation_energy_with_spin_orbit_eV_per_atom": 0.034, "band_gap_with_spin_orbit_eV": 0.0, "states_at_fermi_level_with_spin_orbit_per_eV_per_atom": 0.73, "dimensions_of_bonding": 3, "is_polar": false, "nearest_neighbours_Å": {"V–Cr": 2.52, "W–Cr": 2.57}, "neighbours": {"V1": "8 Cr (2 at 2.52, 2 at 2.57 and 4 at 2.58 Å), 4 V (2 at 2.94 and 2 at 2.97 Å) and 2 W at 2.97 Å", "V2": "4 Cr (2 at 2.55 and 2 at 3.03 Å), 6 V (4 at 2.58 and 2 at 2.97 Å) and 4 W (2 at 2.65 and 2 at 2.96 Å)", "W": "6 Cr (2 at 2.57 and 4 at 2.58 Å), 6 V (2 at 2.65, 2 at 2.96 and 2 at 2.97 Å) and 2 W at 2.97 Å", "Cr1": "6 V (2 at 2.52 and 4 at 2.58 Å), 2 W at 2.57 Å and 6 Cr (2 at 2.92, 2 at 2.97 and 2 at 2.99 Å)", "Cr2": "6 V (2 at 2.55, 2 at 2.57 and 2 at 3.03 Å), 4 W at 2.58 Å and 4 Cr (2 at 2.97 and 2 at 2.99 Å)"}, "lowest_mixture_of_other_formulas": [{"formula": "V2W", "space_group": "P-3m1", "share_of_atoms": 0.6, "formation_energy_eV_per_atom": -0.06, "structure_is_from": "Alexandria"}, {"formula": "Cr", "share_of_atoms": 0.4}], "energy_above_that_mixture_meV_per_atom": 67}, "structure": {"cell": {"a": 2.968, "b": 20.989, "c": 4.218}, "sites": [["V", "4c", 0, 0.0488, 0.25], ["V", "4c", 0, 0.2474, 0.25], ["W", "4c", 0, 0.8519, 0.25], ["Cr", "4c", 0, 0.4518, 0.25], ["Cr", "4c", 0, 0.6489, 0.25]], "relaxed_in": "r²SCAN", "before_relaxation": {"source": "a calculated one from the Alexandria database", "space_group": "Cmcm", "cell": {"a": 2.976, "b": 20.972, "c": 4.23}, "sites": [["V", "4c", 0, 0.0482, 0.25], ["V", "4c", 0, 0.2475, 0.25], ["W", "4c", 0, 0.8529, 0.25], ["Cr", "4c", 0, 0.4525, 0.25], ["Cr", "4c", 0, 0.6486, 0.25]]}}, "run_times": {"relaxation_and_ground_state": ["The learned potential PET-OMat, first guess at the structure, which DFT may not use (10 atoms): 11 s on 4 vCPUs (AMD EPYC).", "r²SCAN single point, 6 runs (10 atoms, spin-polarised): from 45 s (80 k-points) to 7.7 min (336 k-points, light settings) on 4 vCPUs (AMD EPYC), summing to 28 min.", "r²SCAN single point, 4 runs (spin-polarised, light settings): from 1.7 min (10 atoms, 336 k-points) to 2.7 min (20 atoms, 192 k-points) on 16 vCPUs (AMD EPYC), summing to 9.2 min.", "r²SCAN relaxation, 5 runs (10 atoms): from 15 s (405 k-points, 7 steps) to 34 s (336 k-points, spin-polarised, 9 steps) on 16 vCPUs (AMD EPYC), summing to 2.1 min.", "r²SCAN single point, 21 runs (10 atoms): from 14 s (336 k-points, light settings) to 62 s (336 k-points, spin-polarised, light settings) on 4 vCPUs (AMD EPYC), summing to 14 min.", "r²SCAN single point, 26 runs (spin-polarised): from 15 s to 39 s (both of those: 20 atoms, 168 k-points, light settings) on 16 vCPUs (AMD EPYC), summing to 9.9 min.", "r²SCAN single point, with its SCF unconverged (10 atoms, 336 k-points, spin-polarised, light settings): 12 min on 4 vCPUs (AMD EPYC).", "r²SCAN single point with band energies (10 atoms, 720 k-points, bands at 346 k-points, spin-polarised): 30 s on 16 vCPUs (AMD EPYC).", "r²SCAN single point with density of states (10 atoms, 200 k-points, 1,600-point k-mesh for the density of states, spin-polarised): 21 s on 16 vCPUs (AMD EPYC).", "r²SCAN+SOC single point with density of states (10 atoms, 200 k-points, 1,600-point k-mesh for the density of states): 61 s on 16 vCPUs (AMD EPYC).", "Together these used 9.8 vCPU-hours."]}}